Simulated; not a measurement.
{"formula": "KScSiSe4", "space_group": "P2_1/m", "property": "refractive index and optical absorption", "method": {"name": "r²SCAN+rVV10 by independent particles, moved to HSE06's gap, without excitons, local fields, phonons or spin–orbit coupling", "program": "dft", "known_error": "In our tests on 54 crystals with direct gaps over 1.2 eV, it missed the refractive index measured below the gap by 3% on average, while Abbe numbers were about a quarter too high, and absorption near the edge was often only half the measured."}, "notes": ["The onsets share the error of HSE06's gap. In our tests on 150 semiconductors to which it gave 1 to 4 eV, HSE06 missed the measured gap by 0.3 eV on average, and was up to about 1 eV too narrow in ionic ones.", "Coordinates of k are in the reciprocal axes of the conventional cell.", "The remaining notes are on the crystal's structure and ground state.", "The gap in r²SCAN+rVV10 is typically 20 to 30% too narrow, by our tests."], "structure": {"cell": {"a": 6.406, "b": 6.86, "c": 8.772, "beta": 108.33}, "sites": [["K", "2e", 0.2374, 0.25, 0.054], ["Sc", "2e", 0.2243, 0.25, 0.5513], ["Si", "2e", 0.7717, 0.25, 0.6658], ["Se", "2e", 0.5439, 0.25, 0.4138], ["Se", "2e", 0.5721, 0.25, 0.8339], ["Se", "4f", 0.0129, 0.5039, 0.7051]], "relaxed_in": "r²SCAN+rVV10", "starting_structure": "a calculated one from the Alexandria database"}, "values": {"refractive_index_at_long_wavelengths": 2.4, "electronic_permittivity": 5.78, "refractive_index_at_589_nm": 2.58, "refractive_index_at_589_nm_by_polarisation": {"nearly perpendicular to the ab plane": 2.46, "along b": 2.6, "at 9° from a": 2.68}, "birefringence_at_long_wavelengths": 0.155, "birefringence_at_589_nm": 0.216, "abbe_number": null, "onset_of_direct_absorption_at_1_per_μm_eV": 2.6, "onset_above_band_gap_eV": 0.32, "onset_of_direct_absorption_at_10_per_μm_eV": 3.38, "direct_absorption_at_589_nm_per_μm": 0, "efficiency_of_an_ideal_solar_cell_0.5_μm_thick_by_direct_absorption_percent": 9.8}, "ground_state": {"method": "r²SCAN+rVV10", "program": "dft", "energy_above_hull_meV_per_atom": 31, "magnetic_order": "none"}, "notes_on_the_results": {"notes": ["Every transition is moved up by 0.61 eV, which makes the least direct gap 2.37 eV, as in HSE06. The band gap in HSE06 is 2.29 eV, and without phonons nothing is absorbed between the two.", "The transition across r²SCAN+rVV10's least direct gap, at the zone-boundary point k = (0.5, 0, −0.5), is forbidden or nearly so: its Kane energy 2|p|²/m is under 0.01 eV. The first transition at that point whose mean Kane energy is 1 eV or more lies 1.24 eV higher.", "Some polarisation reaches 1 per μm at 2.54 eV, and at 3.25 eV all of them do, a spread of 0.71 eV. The first polarisation lies along b and the last perpendicular to the ab plane, 90° apart.", "Up to 9 eV, the mean ε₂, smoothed by 0.1 eV, has peaks of 7.0 at 6.0 eV and 7.1 at 7.4 eV.", "The mean index rises by 0.2072 from 656 to 486 nm, for an Abbe number of 7.6, which doesn't count, since the crystal absorbs at or near those wavelengths.", "Sunlight (AM1.5G) offers 9.2 mA/cm² above the band gap of 2.29 eV, of which a film 500 nm thick on a mirror, with no reflection at its front, absorbs 5.4 by direct transitions. With only the radiative loss of a perfect absorber with that gap, a film's efficiency would be 9.8%."]}, "run_times": {"this_property": ["HSE06 single point with band energies (14 atoms, 24 k-points, bands at 6 k-points): 57 s on 16 vCPUs (Intel Xeon).", "r²SCAN+rVV10 single point with independent-particle optics (14 atoms, 48 k-points, 24-point k-mesh for the optics, 165 bands, k·p interpolation between the k-points): 4.6 min on 4 vCPUs (Intel Xeon).", "r²SCAN+rVV10 single point with independent-particle optics (14 atoms, 48 k-points, 1 k-point for the optics, 36 empty bands): 49 s on 4 vCPUs (Intel Xeon).", "Together these used 37 vCPU-minutes."]}}